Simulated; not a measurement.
{"molecule": "SiMe2(OSiMe3)2", "what": "How octamethyltrisiloxane ionises, takes up an electron and breaks into ions, in the gas", "formula": "C8H24O2Si3", "smiles": "C[Si](C)(C)O[Si](C)(C)O[Si](C)(C)C", "about": "Each species is calculated as one molecule in vacuum, in its lowest form found. Molecules are chosen to fill series, and some have never been made.", "series": ["The ions of siloxanes, in the gas", "Ions by the loss of CH3 from siloxanes, in the gas", "Ions by the loss of H from siloxanes, in the gas"], "method": {"program": "PySCF 2.15.1, with density fitting. Our own code converges most of its orbitals, by direct minimisation, moves the atoms, and does some of its sums in a faster order.", "structures": "Relaxed in ωB97X-D3(BJ) and def2-TZVP (def2-SVP on C and H past 12 atoms), with core potentials beyond Kr, and with diffuse s and p functions for an anion. Differences of its forces gave the harmonic vibrations. Hirshfeld's charges and spins rest on spherical, spin-restricted Hartree–Fock atoms in their ground configurations, with fractional fillings.", "search": "A neutral's shapes, conformers and spins were searched with the learned potential OrbMol-v2, and then with DFT. Each ion was relaxed in its likely spins, first in def2-SVP, from the neutral's structure, from forms that the potential proposed and, with up to 8 atoms, from stretched and bent ones. It's the lowest form that any start reached, even if its bonds changed. Other isomers weren't searched for, and may lie lower.", "energies": "Differences of single points on those structures, with all electrons and scalar relativity (X2C), in x2c-TZVPPall with diffuse s, p and d functions (on H, x2c-TZVPall with a diffuse s). Each electronic state is the lowest found in ωB97X-D3(BJ), and the other methods start from it. Open shells are unrestricted, and so is a singlet where that was found to lower it. The main method is ωB97M-V, whose VV10 term is added after convergence, and B2GP-PLYP is a double hybrid. Each species has the spin that is lowest in ωB97M-V, unless all three other functionals put another lower. PBE0, and r²SCAN more so, tend to spread a hole or an extra electron too widely, which makes such ions too stable. An anion counts only if it holds its electron, in ωB97M-V and at its own structure, since the energy of one that doesn't depends on the basis.", "shared_terms": "Every method's value includes the same spin–orbit shift, from two-component X2C with Boettger's screening, in a split-valence basis, with 30% exact and 70% non-collinear Slater exchange, whose spin part is scaled where a transition metal's spin would otherwise change. In tests that scaling itself lowered a state by up to 0.14 eV (2% of an ionisation energy), and which states had it isn't recorded. The shift can also miss much of a degenerate level's lowering, which matters most in small radicals of heavy metals. Adiabatic values and thresholds are for 0 K, with the same unscaled zero-point energies. Vertical ones have none. An affinity is positive where the anion lies below the neutral.", "neutrals_whose_search_was_refined_in_PBE0-D3(BJ)_in_dft": ["CH3", "OSiMe3", "SiMe3"]}, "checks_against_measurements": ["On 58 measured vertical ionisation energies of main-group molecules (all closed-shell, and mostly halides, hydrides and organics), ωB97M-V is off by a mean of 0.14 eV (1.3%), which passes the limit of 3% that was set beforehand, as do its trends. Its mean signed error is -0.7%, and its largest is 0.64 eV. Its differences between related molecules are 8% off, and 123 of the 123 that are clearly not zero have the right sign. The other methods' mean errors are PBE0-D3(BJ) 2.6% on 58, r²SCAN-D4 3.9% on 58, B2GP-PLYP-D3(BJ) 1.5% on 58, CCSD(T) 0.8% on 57.", "On 34 measured adiabatic ionisation energies of main-group molecules (mostly small hydrides, halides and alkyls, and none of Ga, In, Sn or Zn), ωB97M-V is off by a mean of 0.16 eV (1.6%), which passes the limit of 3% that was set beforehand, as do its trends. Its mean signed error is -1.5%, and its largest is 0.49 eV. Its differences between related molecules are 6% off, and 62 of the 63 that are clearly not zero have the right sign. The other methods' mean errors are PBE0-D3(BJ) 2.0% on 52, r²SCAN-D4 2.6% on 52, B2GP-PLYP-D3(BJ) 1.4% on 52, CCSD(T) 0.7% on 52. Cases that ωB97M-V was probably fitted to don't count for it.", "On 16 measured thresholds of dissociative ionisation (of halomethanes, three hydrides and three carbonyls), ωB97M-V is off by a mean of 0.25 eV (2.1%), which passes the limit of 3% that was set beforehand, as do its trends. It had no case like this one, so this counts as unchecked.", "Vertical affinities and the other thresholds have no check of their own."], "check_of_the_search": "120 of these molecules, of up to 25 atoms, were drawn at random and calculated again from other starts, with twice the search. Of 63 main-group ones, 59 kept their ionisation energies and adiabatic affinity within 0.05 eV (about 0.5% of an ionisation energy), and in 1 a value changed by over 0.2 eV or only one search found the ion. Of 57 with a transition metal, 54 kept their ionisation energies and adiabatic affinity within 0.05 eV (about 0.5% of an ionisation energy), and in none a value changed by over 0.2 eV or only one search found the ion.", "check_in_a_second_code": "Psi4 1.11 repeated ωB97M-V's single points for 56 small molecules drawn at random, from its own first guess and with no search for the electronic state. Of 99 adiabatic ionisation energies and affinities, 88 agree within 0.02 eV (about 0.2% of an ionisation energy, or 1% of an affinity), and 9 differ by over 0.1 eV. In 8 of those Psi4's total energies are the higher, as they would be if it stopped in a higher state. The median difference is 0.3 meV. ", "ionisation": {"vertical_ionisation_energy": {"eV": {"ωB97M-V": 9.82, "PBE0-D3(BJ)": 9.17, "r²SCAN-D4": 8.74, "B2GP-PLYP-D3(BJ)": 9.73}, "agreement": "They agree on its sign, and span 1.08 eV (11% of ωB97M-V's).", "of_which_eV": {"spin–orbit": 0.0}}, "adiabatic_ionisation_energy": {"eV": {"ωB97M-V": 8.93, "PBE0-D3(BJ)": 8.75, "r²SCAN-D4": 8.64, "B2GP-PLYP-D3(BJ)": 8.89}, "agreement": "They agree on its sign, and span 0.29 eV (3% of ωB97M-V's).", "of_which_eV": {"zero-point": -0.08, "spin–orbit": 0.0}}, "the_ion's_relaxation_from_the_neutral's_structure_in_ωB97M-V_eV": -0.82, "the_orbital_that_is_emptied_in_ωB97M-V": {"percent_on": {"C 2p": 53, "O 2p": 30, "H 1s": 4, "C 2s": 4, "Si 3p": 4, "beyond the free atoms' filled and partly filled shells": 4}, "rms_radius_Å": 2.5, "without_that_electron_it_is_a": "doublet"}}, "attachment": {"notes": ["At the neutral's structure, SiMe2(OSiMe3)2⁻ isn't bound in these calculations, so no vertical affinity is given.", "No form of SiMe2(OSiMe3)2⁻ was found that holds its electron and lies less than 1 eV above SiMe2(OSiMe3)2, in ωB97X-D3(BJ) and without zero-point energy."]}, "breaking": {"a_threshold_is": "The least energy that an electron has to bring, for two parts at rest in their lowest forms. An ion can appear later than that, since no barrier or rate of breaking is calculated, and attachment happens only at the molecule's resonances, which aren't calculated either. A negative threshold means that the step gives out energy. To break a bond into neutrals or an ion pair, an electron usually has to excite the molecule first, which can take several eV more than the energy given. Only the breaks that are listed were calculated, and another, such as one within a ligand or the loss of H2 or HX, may need less.", "breaks": [{"parts": [{"species": "(CH3)3SiOSi(CH3)OSi(CH3)3", "spins": {"(CH3)3SiOSi(CH3)OSi(CH3)3": "doublet", "(CH3)3SiOSi(CH3)OSi(CH3)3⁺": "singlet", "(CH3)3SiOSi(CH3)OSi(CH3)3⁻": "singlet"}, "in_ωB97M-V_eV": {"adiabatic ionisation energy": 5.37, "adiabatic electron affinity": 1.37}}, {"species": "CH3", "name": "methyl radical", "spins": {"CH3": "doublet", "CH3⁺": "singlet", "CH3⁻": "singlet"}, "in_ωB97M-V_eV": {"adiabatic ionisation energy": 9.74, "adiabatic electron affinity": 0.05}}], "thresholds": [{"bond dissociation energy at 0 K": "SiMe2(OSiMe3)2 → (CH3)3SiOSi(CH3)OSi(CH3)3 + CH3", "eV": {"ωB97M-V": 4.16, "PBE0-D3(BJ)": 3.92, "r²SCAN-D4": 3.73, "B2GP-PLYP-D3(BJ)": 3.98}, "agreement": "They agree on its sign, and span 0.43 eV (10% of ωB97M-V's).", "of_which_eV": {"zero-point": -0.22, "spin–orbit": 0.0}}, {"dissociative ionisation": "e⁻ + SiMe2(OSiMe3)2 → (CH3)3SiOSi(CH3)OSi(CH3)3⁺ + CH3 + 2 e⁻", "eV": {"ωB97M-V": 9.53, "PBE0-D3(BJ)": 9.45, "r²SCAN-D4": 9.35, "B2GP-PLYP-D3(BJ)": 9.44}, "agreement": "They agree on its sign, and span 0.18 eV (2% of ωB97M-V's).", "of_which_eV": {"zero-point": -0.2, "spin–orbit": 0.0}, "dissociation_energy_of_SiMe2(OSiMe3)2⁺_into_these_in_ωB97M-V_eV": 0.61}, {"dissociative ionisation": "e⁻ + SiMe2(OSiMe3)2 → (CH3)3SiOSi(CH3)OSi(CH3)3 + CH3⁺ + 2 e⁻", "eV": {"ωB97M-V": 13.9, "PBE0-D3(BJ)": 13.91, "r²SCAN-D4": 13.89, "B2GP-PLYP-D3(BJ)": 13.75}, "agreement": "They agree on its sign, and span 0.16 eV (1% of ωB97M-V's).", "of_which_eV": {"zero-point": -0.18, "spin–orbit": 0.0}, "dissociation_energy_of_SiMe2(OSiMe3)2⁺_into_these_in_ωB97M-V_eV": 4.97}, {"dissociative attachment": "e⁻ + SiMe2(OSiMe3)2 → (CH3)3SiOSi(CH3)OSi(CH3)3⁻ + CH3", "eV": {"ωB97M-V": 2.8, "PBE0-D3(BJ)": 2.83, "r²SCAN-D4": 2.68, "B2GP-PLYP-D3(BJ)": 2.81}, "agreement": "They agree on its sign, and span 0.15 eV (5% of ωB97M-V's).", "of_which_eV": {"zero-point": -0.29, "spin–orbit": 0.0}}, {"dissociative attachment": "e⁻ + SiMe2(OSiMe3)2 → (CH3)3SiOSi(CH3)OSi(CH3)3 + CH3⁻", "eV": {"ωB97M-V": 4.11, "PBE0-D3(BJ)": 3.99, "r²SCAN-D4": 3.86, "B2GP-PLYP-D3(BJ)": 4.03}, "agreement": "They agree on its sign, and span 0.25 eV (6% of ωB97M-V's).", "of_which_eV": {"zero-point": -0.25, "spin–orbit": 0.0}}, {"ion pair": "e⁻ + SiMe2(OSiMe3)2 → (CH3)3SiOSi(CH3)OSi(CH3)3⁺ + CH3⁻ + e⁻", "eV": {"ωB97M-V": 9.48, "PBE0-D3(BJ)": 9.52, "r²SCAN-D4": 9.48, "B2GP-PLYP-D3(BJ)": 9.49}, "agreement": "They agree on its sign, and span 0.04 eV (0% of ωB97M-V's).", "of_which_eV": {"zero-point": -0.23, "spin–orbit": 0.0}}]}, {"parts": [{"species": "SiMe2(OSiMe3)", "name": "dimethyl(trimethylsiloxo)silicon", "spins": {"SiMe2(OSiMe3)": "doublet", "SiMe2(OSiMe3)⁺": "singlet", "SiMe2(OSiMe3)⁻": "singlet"}, "in_ωB97M-V_eV": {"adiabatic ionisation energy": 5.61, "adiabatic electron affinity": 1.14}}, {"species": "OSiMe3", "name": "trimethylsiloxyl radical", "spins": {"OSiMe3": "doublet", "OSiMe3⁺": "singlet", "OSiMe3⁻": "singlet"}, "in_ωB97M-V_eV": {"adiabatic ionisation energy, to OSiMe3⁺ (rearranged)": 5.95, "adiabatic electron affinity": 2.89}, "notes": ["OSiMe3⁺ has 1 stretched or broken Si–C bond (2.78 Å) and 1 new C–O contact at a bonding distance (1.45 Å).", "In the search's def2-SVP, the lowest form with the neutral's bonds is a triplet 3.8 eV higher, which may not be a minimum."]}], "thresholds": [{"bond dissociation energy at 0 K": "SiMe2(OSiMe3)2 → SiMe2(OSiMe3) + OSiMe3", "eV": {"ωB97M-V": 6.13, "PBE0-D3(BJ)": 5.8, "r²SCAN-D4": 5.73, "B2GP-PLYP-D3(BJ)": 6.11}, "agreement": "They agree on its sign, and span 0.40 eV (7% of ωB97M-V's).", "of_which_eV": {"zero-point": -0.13, "spin–orbit": 0.0}}, {"dissociative ionisation": "e⁻ + SiMe2(OSiMe3)2 → SiMe2(OSiMe3)⁺ + OSiMe3 + 2 e⁻", "eV": {"ωB97M-V": 11.74, "PBE0-D3(BJ)": 11.59, "r²SCAN-D4": 11.59, "B2GP-PLYP-D3(BJ)": 11.83}, "agreement": "They agree on its sign, and span 0.24 eV (2% of ωB97M-V's).", "of_which_eV": {"zero-point": -0.13, "spin–orbit": 0.0}, "dissociation_energy_of_SiMe2(OSiMe3)2⁺_into_these_in_ωB97M-V_eV": 2.81}, {"dissociative ionisation": "e⁻ + SiMe2(OSiMe3)2 → SiMe2(OSiMe3) + OSiMe3⁺ (rearranged) + 2 e⁻", "eV": {"ωB97M-V": 12.07, "PBE0-D3(BJ)": 11.84, "r²SCAN-D4": 11.87, "B2GP-PLYP-D3(BJ)": 12.01}, "agreement": "They agree on its sign, and span 0.23 eV (2% of ωB97M-V's).", "of_which_eV": {"zero-point": -0.03, "spin–orbit": 0.0}, "dissociation_energy_of_SiMe2(OSiMe3)2⁺_into_these_in_ωB97M-V_eV": 3.15}, {"dissociative attachment": "e⁻ + SiMe2(OSiMe3)2 → SiMe2(OSiMe3)⁻ + OSiMe3", "eV": {"ωB97M-V": 4.99, "PBE0-D3(BJ)": 4.9, "r²SCAN-D4": 4.86, "B2GP-PLYP-D3(BJ)": 5.15}, "agreement": "They agree on its sign, and span 0.29 eV (6% of ωB97M-V's).", "of_which_eV": {"zero-point": -0.21, "spin–orbit": 0.0}}, {"dissociative attachment": "e⁻ + SiMe2(OSiMe3)2 → SiMe2(OSiMe3) + OSiMe3⁻", "eV": {"ωB97M-V": 3.23, "PBE0-D3(BJ)": 3.06, "r²SCAN-D4": 2.96, "B2GP-PLYP-D3(BJ)": 3.15}, "agreement": "They agree on its sign, and span 0.27 eV (8% of ωB97M-V's).", "of_which_eV": {"zero-point": -0.16, "spin–orbit": 0.0}}, {"ion pair": "e⁻ + SiMe2(OSiMe3)2 → SiMe2(OSiMe3)⁺ + OSiMe3⁻ + e⁻", "eV": {"ωB97M-V": 8.84, "PBE0-D3(BJ)": 8.85, "r²SCAN-D4": 8.81, "B2GP-PLYP-D3(BJ)": 8.86}, "agreement": "They agree on its sign, and span 0.05 eV (1% of ωB97M-V's).", "of_which_eV": {"zero-point": -0.16, "spin–orbit": 0.0}}]}, {"parts": [{"species": "(CH3)3SiOSi(CH3)2OSi(CH2)(CH3)2", "spins": {"(CH3)3SiOSi(CH3)2OSi(CH2)(CH3)2": "doublet", "(CH3)3SiOSi(CH3)2OSi(CH2)(CH3)2⁺": "singlet", "(CH3)3SiOSi(CH3)2OSi(CH2)(CH3)2⁻": "singlet"}, "in_ωB97M-V_eV": {"adiabatic ionisation energy, to (CH3)3SiOSi(CH3)2OSi(CH2)(CH3)2⁺ (rearranged)": 5.75, "adiabatic electron affinity": 1.4}, "notes": ["(CH3)3SiOSi(CH3)2OSi(CH2)(CH3)2⁺ has 1 stretched or broken Si–C bond (2.86 Å) and 1 new C–C contact at a bonding distance (1.54 Å).", "In the search's def2-SVP, the lowest form with the neutral's bonds is a triplet 3.5 eV higher, which may not be a minimum."]}, {"species": "H", "name": "hydrogen atom", "spins": {"H": "doublet", "H⁺": "singlet", "H⁻": "singlet"}, "in_ωB97M-V_eV": {"adiabatic ionisation energy": 13.45, "adiabatic electron affinity": 0.76}}], "thresholds": [{"bond dissociation energy at 0 K": "SiMe2(OSiMe3)2 → (CH3)3SiOSi(CH3)2OSi(CH2)(CH3)2 + H", "eV": {"ωB97M-V": 4.31, "PBE0-D3(BJ)": 4.17, "r²SCAN-D4": 4.1, "B2GP-PLYP-D3(BJ)": 4.22}, "agreement": "They agree on its sign, and span 0.21 eV (5% of ωB97M-V's).", "of_which_eV": {"zero-point": -0.37, "spin–orbit": 0.0}}, {"dissociative ionisation": "e⁻ + SiMe2(OSiMe3)2 → (CH3)3SiOSi(CH3)2OSi(CH2)(CH3)2⁺ (rearranged) + H + 2 e⁻", "eV": {"ωB97M-V": 10.06, "PBE0-D3(BJ)": 9.93, "r²SCAN-D4": 10.06, "B2GP-PLYP-D3(BJ)": 10.05}, "agreement": "They agree on its sign, and span 0.13 eV (1% of ωB97M-V's).", "of_which_eV": {"zero-point": -0.2, "spin–orbit": 0.0}, "dissociation_energy_of_SiMe2(OSiMe3)2⁺_into_these_in_ωB97M-V_eV": 1.13}, {"dissociative ionisation": "e⁻ + SiMe2(OSiMe3)2 → (CH3)3SiOSi(CH3)2OSi(CH2)(CH3)2 + H⁺ + 2 e⁻", "eV": {"ωB97M-V": 17.76, "PBE0-D3(BJ)": 17.81, "r²SCAN-D4": 17.7, "B2GP-PLYP-D3(BJ)": 17.79}, "agreement": "They agree on its sign, and span 0.11 eV (1% of ωB97M-V's).", "of_which_eV": {"zero-point": -0.37, "spin–orbit": 0.0}, "dissociation_energy_of_SiMe2(OSiMe3)2⁺_into_these_in_ωB97M-V_eV": 8.84}, {"dissociative attachment": "e⁻ + SiMe2(OSiMe3)2 → (CH3)3SiOSi(CH3)2OSi(CH2)(CH3)2⁻ + H", "eV": {"ωB97M-V": 2.91, "PBE0-D3(BJ)": 2.93, "r²SCAN-D4": 2.9, "B2GP-PLYP-D3(BJ)": 2.93}, "agreement": "They agree on its sign, and span 0.03 eV (1% of ωB97M-V's).", "of_which_eV": {"zero-point": -0.43, "spin–orbit": 0.0}}, {"dissociative attachment": "e⁻ + SiMe2(OSiMe3)2 → (CH3)3SiOSi(CH3)2OSi(CH2)(CH3)2 + H⁻", "eV": {"ωB97M-V": 3.55, "PBE0-D3(BJ)": 3.59, "r²SCAN-D4": 3.42, "B2GP-PLYP-D3(BJ)": 3.71}, "agreement": "They agree on its sign, and span 0.29 eV (8% of ωB97M-V's).", "of_which_eV": {"zero-point": -0.37, "spin–orbit": 0.0}}, {"ion pair": "e⁻ + SiMe2(OSiMe3)2 → (CH3)3SiOSi(CH3)2OSi(CH2)(CH3)2⁺ (rearranged) + H⁻ + e⁻", "eV": {"ωB97M-V": 9.3, "PBE0-D3(BJ)": 9.35, "r²SCAN-D4": 9.38, "B2GP-PLYP-D3(BJ)": 9.54}, "agreement": "They agree on its sign, and span 0.24 eV (3% of ωB97M-V's).", "of_which_eV": {"zero-point": -0.2, "spin–orbit": 0.0}}]}, {"parts": [{"species": "(CH3)2SiOSi(CH3)2OSi(CH3)3", "spins": {"(CH3)2SiOSi(CH3)2OSi(CH3)3": "doublet", "(CH3)2SiOSi(CH3)2OSi(CH3)3⁺": "singlet", "(CH3)2SiOSi(CH3)2OSi(CH3)3⁻": "singlet"}, "in_ωB97M-V_eV": {"adiabatic ionisation energy": 5.41, "adiabatic electron affinity, to (CH3)2SiOSi(CH3)2OSi(CH3)3⁻ (rearranged)": 1.13}, "notes": ["(CH3)2SiOSi(CH3)2OSi(CH3)3⁻ has 1 new Si–Si contact at a bonding distance (2.35 Å).", "In the search's def2-SVP, the lowest form with the neutral's bonds is a singlet 0.1 eV higher, which may not be a minimum."]}, {"species": "CH3", "name": "methyl radical", "spins": {"CH3": "doublet", "CH3⁺": "singlet", "CH3⁻": "singlet"}, "in_ωB97M-V_eV": {"adiabatic ionisation energy": 9.74, "adiabatic electron affinity": 0.05}}], "thresholds": [{"bond dissociation energy at 0 K": "SiMe2(OSiMe3)2 → (CH3)2SiOSi(CH3)2OSi(CH3)3 + CH3", "eV": {"ωB97M-V": 4.1, "PBE0-D3(BJ)": 3.85, "r²SCAN-D4": 3.67, "B2GP-PLYP-D3(BJ)": 3.91}, "agreement": "They agree on its sign, and span 0.43 eV (10% of ωB97M-V's).", "of_which_eV": {"zero-point": -0.22, "spin–orbit": 0.0}}, {"dissociative ionisation": "e⁻ + SiMe2(OSiMe3)2 → (CH3)2SiOSi(CH3)2OSi(CH3)3⁺ + CH3 + 2 e⁻", "eV": {"ωB97M-V": 9.52, "PBE0-D3(BJ)": 9.44, "r²SCAN-D4": 9.33, "B2GP-PLYP-D3(BJ)": 9.48}, "agreement": "They agree on its sign, and span 0.19 eV (2% of ωB97M-V's).", "of_which_eV": {"zero-point": -0.19, "spin–orbit": 0.0}, "dissociation_energy_of_SiMe2(OSiMe3)2⁺_into_these_in_ωB97M-V_eV": 0.59}, {"dissociative ionisation": "e⁻ + SiMe2(OSiMe3)2 → (CH3)2SiOSi(CH3)2OSi(CH3)3 + CH3⁺ + 2 e⁻", "eV": {"ωB97M-V": 13.84, "PBE0-D3(BJ)": 13.84, "r²SCAN-D4": 13.83, "B2GP-PLYP-D3(BJ)": 13.69}, "agreement": "They agree on its sign, and span 0.15 eV (1% of ωB97M-V's).", "of_which_eV": {"zero-point": -0.17, "spin–orbit": 0.0}, "dissociation_energy_of_SiMe2(OSiMe3)2⁺_into_these_in_ωB97M-V_eV": 4.91}, {"dissociative attachment": "e⁻ + SiMe2(OSiMe3)2 → (CH3)2SiOSi(CH3)2OSi(CH3)3⁻ (rearranged) + CH3", "eV": {"ωB97M-V": 2.97, "PBE0-D3(BJ)": 2.84, "r²SCAN-D4": 2.72, "B2GP-PLYP-D3(BJ)": 2.92}, "agreement": "They agree on its sign, and span 0.25 eV (8% of ωB97M-V's).", "of_which_eV": {"zero-point": -0.29, "spin–orbit": 0.0}}, {"dissociative attachment": "e⁻ + SiMe2(OSiMe3)2 → (CH3)2SiOSi(CH3)2OSi(CH3)3 + CH3⁻", "eV": {"ωB97M-V": 4.05, "PBE0-D3(BJ)": 3.92, "r²SCAN-D4": 3.8, "B2GP-PLYP-D3(BJ)": 3.96}, "agreement": "They agree on its sign, and span 0.25 eV (6% of ωB97M-V's).", "of_which_eV": {"zero-point": -0.25, "spin–orbit": 0.0}}, {"ion pair": "e⁻ + SiMe2(OSiMe3)2 → (CH3)2SiOSi(CH3)2OSi(CH3)3⁺ + CH3⁻ + e⁻", "eV": {"ωB97M-V": 9.46, "PBE0-D3(BJ)": 9.51, "r²SCAN-D4": 9.46, "B2GP-PLYP-D3(BJ)": 9.53}, "agreement": "They agree on its sign, and span 0.07 eV (1% of ωB97M-V's).", "of_which_eV": {"zero-point": -0.22, "spin–orbit": 0.0}}]}, {"parts": [{"species": "CH3Si(O)(CH3)OSi(CH3)3", "spins": {"CH3Si(O)(CH3)OSi(CH3)3": "doublet", "CH3Si(O)(CH3)OSi(CH3)3⁺": "singlet", "CH3Si(O)(CH3)OSi(CH3)3⁻": "singlet"}, "in_ωB97M-V_eV": {"adiabatic ionisation energy, to CH3Si(O)(CH3)OSi(CH3)3⁺ (rearranged)": 5.73, "adiabatic electron affinity": 3.26}, "notes": ["CH3Si(O)(CH3)OSi(CH3)3⁺ has 1 stretched or broken Si–C bond (2.77 Å) and 1 new C–O contact at a bonding distance (1.45 Å).", "In the search's def2-SVP, the lowest form with the neutral's bonds is a singlet 3.6 eV higher, which may not be a minimum."]}, {"species": "SiMe3", "name": "trimethylsilyl radical", "spins": {"SiMe3": "doublet", "SiMe3⁺": "singlet", "SiMe3⁻": "singlet"}, "in_ωB97M-V_eV": {"adiabatic ionisation energy": 6.05, "adiabatic electron affinity": 0.92}}], "thresholds": [{"bond dissociation energy at 0 K": "SiMe2(OSiMe3)2 → CH3Si(O)(CH3)OSi(CH3)3 + SiMe3", "eV": {"ωB97M-V": 5.97, "PBE0-D3(BJ)": 5.65, "r²SCAN-D4": 5.58, "B2GP-PLYP-D3(BJ)": 5.96}, "agreement": "They agree on its sign, and span 0.39 eV (7% of ωB97M-V's).", "of_which_eV": {"zero-point": -0.13, "spin–orbit": 0.0}}, {"dissociative ionisation": "e⁻ + SiMe2(OSiMe3)2 → CH3Si(O)(CH3)OSi(CH3)3⁺ (rearranged) + SiMe3 + 2 e⁻", "eV": {"ωB97M-V": 11.7, "PBE0-D3(BJ)": 11.45, "r²SCAN-D4": 11.5, "B2GP-PLYP-D3(BJ)": 11.63}, "agreement": "They agree on its sign, and span 0.25 eV (2% of ωB97M-V's).", "of_which_eV": {"zero-point": -0.01, "spin–orbit": 0.0}, "dissociation_energy_of_SiMe2(OSiMe3)2⁺_into_these_in_ωB97M-V_eV": 2.78}, {"dissociative ionisation": "e⁻ + SiMe2(OSiMe3)2 → CH3Si(O)(CH3)OSi(CH3)3 + SiMe3⁺ + 2 e⁻", "eV": {"ωB97M-V": 12.02, "PBE0-D3(BJ)": 11.88, "r²SCAN-D4": 11.87, "B2GP-PLYP-D3(BJ)": 12.13}, "agreement": "They agree on its sign, and span 0.26 eV (2% of ωB97M-V's).", "of_which_eV": {"zero-point": -0.15, "spin–orbit": 0.0}, "dissociation_energy_of_SiMe2(OSiMe3)2⁺_into_these_in_ωB97M-V_eV": 3.09}, {"dissociative attachment": "e⁻ + SiMe2(OSiMe3)2 → CH3Si(O)(CH3)OSi(CH3)3⁻ + SiMe3", "eV": {"ωB97M-V": 2.71, "PBE0-D3(BJ)": 2.56, "r²SCAN-D4": 2.45, "B2GP-PLYP-D3(BJ)": 2.66}, "agreement": "They agree on its sign, and span 0.26 eV (10% of ωB97M-V's).", "of_which_eV": {"zero-point": -0.15, "spin–orbit": 0.0}}, {"dissociative attachment": "e⁻ + SiMe2(OSiMe3)2 → CH3Si(O)(CH3)OSi(CH3)3 + SiMe3⁻", "eV": {"ωB97M-V": 5.05, "PBE0-D3(BJ)": 4.93, "r²SCAN-D4": 4.89, "B2GP-PLYP-D3(BJ)": 5.19}, "agreement": "They agree on its sign, and span 0.30 eV (6% of ωB97M-V's).", "of_which_eV": {"zero-point": -0.19, "spin–orbit": 0.0}}, {"ion pair": "e⁻ + SiMe2(OSiMe3)2 → CH3Si(O)(CH3)OSi(CH3)3⁻ + SiMe3⁺ + e⁻", "eV": {"ωB97M-V": 8.76, "PBE0-D3(BJ)": 8.79, "r²SCAN-D4": 8.75, "B2GP-PLYP-D3(BJ)": 8.82}, "agreement": "They agree on its sign, and span 0.07 eV (1% of ωB97M-V's).", "of_which_eV": {"zero-point": -0.17, "spin–orbit": 0.0}}]}], "notes": ["In ωB97M-V the lowest dissociative ionisation here is e⁻ + SiMe2(OSiMe3)2 → (CH3)2SiOSi(CH3)2OSi(CH3)3⁺ + CH3 + 2 e⁻, at 9.52 eV. Another is lower in B2GP-PLYP-D3(BJ).", "In ωB97M-V the lowest dissociative attachment here is e⁻ + SiMe2(OSiMe3)2 → CH3Si(O)(CH3)OSi(CH3)3⁻ + SiMe3, at 2.71 eV. It's the lowest in the other methods too."]}, "structures": [{"species": "SiMe2(OSiMe3)2", "spin": "singlet", "starts_relaxed": {"by the learned potential": 32, "by DFT": 2}, "in_ωB97X-D3(BJ)": {"parts": [{"part": "CH3", "count": 1, "distances_Å": {"C–H": [1.101, 1.102, 1.102]}, "Hirshfeld_charge_e": -0.09}, {"part": "Si", "count": 1, "distances_Å": {"C–Si": 1.864}, "Hirshfeld_charge_e": 0.45}, {"part": "CH3", "count": 7, "distances_Å": {"Si–C": 1.868, "C–H": [1.102, 1.102, 1.102]}, "Hirshfeld_charge_e": -0.09}, {"part": "O", "count": 2, "distances_Å": {"Si–O": [1.638, 1.65]}, "Hirshfeld_charge_e": -0.36}, {"part": "Si", "count": 1, "Hirshfeld_charge_e": 0.5}, {"part": "Si", "count": 1, "Hirshfeld_charge_e": 0.45}], "zero_point_energy_eV": 8.402, "atoms_Å": "C 0.000 0.000 0.000; Si -0.017 -1.859 -0.138; C 1.597 -2.573 0.476; C -0.307 -2.387 -1.907; O -1.241 -2.416 0.818; Si -2.184 -3.755 0.872; C -3.263 -3.607 2.380; C -1.126 -5.284 0.904; O -3.107 -3.832 -0.478; Si -4.304 -2.920 -1.156; C -4.286 -3.244 -2.992; C -3.997 -1.110 -0.803; C -5.941 -3.434 -0.419; H -0.958 0.429 -0.335; H 0.804 0.438 -0.613; H 0.162 0.309 1.045; H 2.448 -2.196 -0.115; H 1.768 -2.301 1.529; H 1.595 -3.672 0.405; H -0.405 -3.481 -1.985; H -1.229 -1.941 -2.310; H 0.532 -2.073 -2.550; H -3.852 -2.676 2.345; H -2.655 -3.584 3.297; H -3.964 -4.454 2.451; H -0.439 -5.274 1.765; H -1.749 -6.190 0.970; H -0.524 -5.358 -0.015; H -3.314 -2.967 -3.431; H -5.071 -2.666 -3.506; H -4.458 -4.312 -3.198; H -3.923 -0.923 0.280; H -4.817 -0.491 -1.200; H -3.058 -0.767 -1.263; H -5.959 -3.255 0.668; H -6.126 -4.507 -0.589; H -6.775 -2.870 -0.869"}}, {"species": "SiMe2(OSiMe3)2⁺", "spin": "doublet", "⟨S²⟩_in_ωB97M-V": 0.75, "starts_relaxed": {"by the learned potential": 62, "by DFT": 3}, "in_ωB97X-D3(BJ)": {"parts": [{"part": "CH3", "count": 1, "distances_Å": {"C–H": [1.099, 1.1, 1.105]}, "Hirshfeld_charge_e": 0.04, "Hirshfeld_spin": 0.05}, {"part": "Si", "count": 1, "distances_Å": {"C–Si": 1.838}, "Hirshfeld_charge_e": 0.56, "Hirshfeld_spin": 0.14}, {"part": "CH3", "count": 1, "distances_Å": {"Si–C": 2.205, "C–H": [1.096, 1.096, 1.098]}, "Hirshfeld_charge_e": 0.29, "Hirshfeld_spin": 0.67}, {"part": "CH3", "count": 1, "distances_Å": {"Si–C": 1.836, "C–H": [1.099, 1.1, 1.105]}, "Hirshfeld_charge_e": 0.05, "Hirshfeld_spin": 0.06}, {"part": "O", "count": 1, "distances_Å": {"Si–O": [1.589, 1.699]}, "Hirshfeld_charge_e": -0.32, "Hirshfeld_spin": 0.07}, {"part": "Si", "count": 1, "Hirshfeld_charge_e": 0.52, "Hirshfeld_spin": 0.0}, {"part": "CH3", "count": 2, "distances_Å": {"Si–C": 1.847, "C–H": [1.101, 1.101, 1.102]}, "Hirshfeld_charge_e": -0.03, "Hirshfeld_spin": 0.0}, {"part": "O", "count": 1, "distances_Å": {"Si–O": [1.632, 1.679]}, "Hirshfeld_charge_e": -0.35, "Hirshfeld_spin": 0.0}, {"part": "Si", "count": 1, "Hirshfeld_charge_e": 0.45, "Hirshfeld_spin": 0.0}, {"part": "CH3", "count": 3, "distances_Å": {"Si–C": 1.86, "C–H": [1.102, 1.102, 1.102]}, "Hirshfeld_charge_e": -0.07, "Hirshfeld_spin": 0.0}], "zero_point_energy_eV": 8.327, "atoms_Å": "C 0.000 0.000 0.000; Si -0.029 -1.092 1.478; C 0.105 0.427 3.069; C -1.597 -1.918 1.961; O 1.283 -1.925 1.807; Si 2.948 -1.618 1.663; C 3.507 -2.345 0.060; C 3.750 -2.344 3.154; O 2.998 0.013 1.653; Si 4.131 1.198 1.290; C 3.520 2.742 2.128; C 5.781 0.648 1.947; C 4.174 1.398 -0.560; H -0.872 0.669 -0.030; H -0.036 -0.648 -0.894; H 0.927 0.588 -0.039; H 0.048 -0.210 3.959; H -0.778 1.031 2.826; H 1.096 0.790 2.765; H -1.518 -2.398 2.947; H -1.793 -2.708 1.214; H -2.447 -1.220 1.951; H 3.348 -3.435 0.042; H 2.974 -1.901 -0.795; H 4.584 -2.165 -0.086; H 3.362 -1.890 4.080; H 4.838 -2.175 3.125; H 3.578 -3.430 3.204; H 2.528 3.040 1.751; H 3.453 2.607 3.219; H 4.206 3.584 1.941; H 5.750 0.489 3.037; H 6.550 1.410 1.743; H 6.117 -0.288 1.471; H 4.493 0.471 -1.061; H 3.189 1.685 -0.963; H 4.887 2.189 -0.844"}}], "run_times": ["search over shapes, conformers and spins, with the learned potential OrbMol-v2, 6 runs (23 to 37 atoms): 74 to 179 s each on 4 vCPUs (AMD EPYC).", "ωB97X-D3(BJ) relaxations of a neutral species, with its vibrations, and its single points in four functionals and with spin–orbit coupling, and its ions at that structure, its Hartree–Fock orbitals and its dipole in small fields, in PySCF, 4 runs (33 to 37 atoms): 3,013 to 6,019 s each on 16 vCPUs (AMD EPYC, Intel Xeon).", "search over the ions' shapes, conformers and spins, with the learned potential OrbMol-v2, 9 runs (4 to 37 atoms): 24 to 1,467 s each on 4 vCPUs (AMD EPYC).", "ωB97X-D3(BJ) relaxations of a cation, with its vibrations, and its single points in four functionals and with spin–orbit coupling, in PySCF, 4 runs (33 to 37 atoms): 2,303 to 5,980 s each on 16 vCPUs (AMD EPYC).", "ωB97X-D3(BJ) relaxations of an anion, in PySCF (37 atoms): 2,163 s on 16 vCPUs (Intel Xeon).", "ωB97X-D3(BJ) relaxations of an anion, with its vibrations, and its single points in four functionals and with spin–orbit coupling, in PySCF, 3 runs (33 to 36 atoms): 3,448 to 3,636 s each on 16 vCPUs (AMD EPYC).", "ωB97X-D3(BJ) relaxations of a neutral species, with its vibrations, and its single points in four functionals and with spin–orbit coupling, and its ions at that structure, its Hartree–Fock orbitals and its dipole in small fields, in PySCF, 4 runs (1 to 14 atoms): 6 to 1,105 s each on 4 vCPUs (AMD EPYC).", "ωB97X-D3(BJ) relaxations of a cation, with its vibrations, and its single points in four functionals and with spin–orbit coupling, in PySCF, 4 runs (1 to 14 atoms): 4 to 470 s each on 4 vCPUs (AMD EPYC).", "ωB97X-D3(BJ) relaxations of an anion, with its vibrations, and its single points in four functionals and with spin–orbit coupling, in PySCF, 4 runs (1 to 14 atoms): 4 to 505 s each on 4 vCPUs (AMD EPYC).", "ωB97X-D3(BJ) relaxations of a neutral species, with its vibrations, and its single points in four functionals and with spin–orbit coupling, and its ions at that structure, its Hartree–Fock orbitals and its dipole in small fields, in PySCF, 2 runs (23 to 24 atoms): 1,530 to 2,329 s each on 8 vCPUs (AMD EPYC).", "ωB97X-D3(BJ) relaxations of a cation, with its vibrations, and its single points in four functionals and with spin–orbit coupling, in PySCF, 2 runs (23 to 24 atoms): 750 to 1,468 s each on 8 vCPUs (AMD EPYC).", "ωB97X-D3(BJ) relaxations of an anion, with its vibrations, and its single points in four functionals and with spin–orbit coupling, in PySCF, 2 runs (23 to 24 atoms): 1,053 to 1,339 s each on 8 vCPUs (AMD EPYC)."]}